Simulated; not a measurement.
{"subject": "A step of wet etching: the Si–C bond of SiF–CH₂ at a corner of the cage Si₄(CH₂)₆, whose other corners bear H, attacked in water by HF, with 3 further water molecules", "context": "The cluster is a free molecule that stands for one site of SiC, with no lattice to hold it. The etchant is met in dilute HF. Clusters and etchants are crossed systematically, so this needn't be a workable etch, and one step's rate isn't a film's etch rate.", "cluster_smiles": "F[Si:1]12C[SiH]3C[SiH](C[SiH](C3)[CH2:2]1)C2", "etchant_smiles": "[FH:3]", "numbered_atoms": "1 is the centre, 2 leaves it, and 3 or an atom like it attacks. Protons on N, O, S and halogens are free to move, so the names are of the starting forms.", "total_charge": 0, "method": {"search": "A learned potential (OrbMol-v2), with a correction for the solvent that we fitted to DFT, searched at random for the complexes, intermediates and saddles, with protons passing directly or by way of the other molecules. It kept only paths on which the named etchant breaks the named bond, though a water may bind the centre too, and which leave the cluster's other bonds whole. So an attack by another of the molecules, on another bond or on a capping group may be faster. Most of that search ran on a quicker network that we taught to copy the potential, which then refined the lowest. All structures are closed shells, so no path by way of radicals, or of the solid's own electrons and holes, was searched.", "structures_and_vibrations": "B3LYP-D4 in PySCF, in a C-PCM continuum of water with SMD's radii (but at least 2 Å for metals), then converged the lowest candidates, followed each saddle downhill to both its ends by relaxations in short steps, and gave the vibrations, by differences of its forces. Its basis is def2-SVP on H to F, and def2-TZVP on heavier atoms without the main groups' f functions, with diffuse functions on N, chalcogens and halogens. Every structure, vibration and energy here is from DFT or beyond. ", "energies": "Final energies are single points by PySCF, in the def2-TZVPD basis with density fitting, in SMD's continuum of water at 25 °C, with SMD18's radii for Br and I and at least 2 Å for each metal. Elements past Kr have def2's scalar-relativistic core potentials, and there is no other relativity, no spin–orbit coupling and no counterpoise correction. The second continuum is C-PCM, with 1.2 times the van der Waals radii (1.32 Å for H, and at least 2.4 Å for metals) and no surface tensions. The values in a vacuum are on the same structures. There most ions with two or more negative charges don't bind their last electrons, which only the basis holds in. CCSD(T) is a composite estimate of its basis limit in a vacuum, with ωB97M-V's solvation energy added: Hartree–Fock in quadruple zeta, MP2's correlation extrapolated from triple and quadruple zeta (both by PySCF), and Psi4's DLPNO-CCSD(T) less its local MP2 in triple zeta, with its normal cut-offs, but for a tight one on pairs and looser ones on triples. The bases are jun-cc-pV(n+d)Z for H, B to F and Al to Cl, cc-pwCVnZ for the d block, and aug-cc-pwCVnZ less its highest diffuse shell for the heavier p block, with core potentials from Cu on. The d block's outer cores and the heavier p block's d shells are correlated, and other cores are frozen. On 14 small reactions of ours, the local approximation was 0.014 eV (0.6% of their mean size) from canonical CCSD(T) on average, and at most 0.04 eV (3%), and bound every complex a little too weakly.", "charges_and_bond_orders": "Charges, Wiberg's bond orders (both in intrinsic atomic orbitals) and frontier levels are ωB97M-V's in SMD. Atoms are numbered by their lines in that point's own structure, and angles are in degrees.", "free_energies": "A free energy adds to each method's energy the zero-point and thermal terms of a rigid rotor and harmonic oscillator, with Grimme's free-rotor entropy for soft modes, at 1 mol/L. Each state is the lowest arrangement that was found for it, with no symmetry number or entropy of conformers, so values are for one bond. Changes of conformer and of hydrogen bonds, the moves of protons away from an intermediate's centre or within the reactants' and products' complexes, and a metal's uptake of water are all taken to be fast.", "barriers_and_rates": "The barrier is the largest rise in free energy along the path, from the separate reactants, their complex, or any intermediate that is reached before that rise's top. B3LYP-D4, with estimated thermal terms, judges which minima off the path are so reached. But where such a minimum seemed deep enough to raise the barrier, and its way in lay within about 30 kJ/mol of that top, ωB97M-V at 25 °C settles it for all methods. Every method's barrier is along the path that is lowest by ωB97M-V, which needn't be its own lowest. Rates are Eyring's, with no tunnelling or recrossing. The continuum is that of pure water at 25 °C at every temperature, which is a rough stand-in for a hot or concentrated bath, and its own entropy is counted in the energy. Bringing molecules together costs a gas's entropy here, so a barrier from the separate reactants probably grows too fast with temperature, by roughly 15 kJ/mol in 100 K, and these rates give no reliable activation energy."}, "known_errors": "These calculations missed their check against measurements, in every method. On 31 measured rates of molecules in water, ωB97M-V's barriers are 13 kJ/mol (17%) off on average, which is over a hundredfold in rate. It orders 49 of 53 clearly different pairs of molecules' rates rightly, but its differences are about as far off as the measured ones are large. Against 19 etch rates of Si, Ge and their compounds, each taken as one site's barrier, it's 27 kJ/mol (30%) off, and orders only 16 of 21 clear pairs rightly, so it doesn't predict selectivities. Its 22 activation energies are 30 kJ/mol (51%) too low on average. No molecule tested an oxidation, fluoride's attack on Si, or any bond of Si or Ge but Si–O, and nothing tested HfO₂, ZrO₂, a low-k film or any III–V compound but AlN. In our own tests, three new searches in place of the one, with an earlier and less thorough way of following them up, moved 102 barriers by 4 kJ/mol (6%) on average, 13 of them by over 10, and by at most 26. Converging and vibrating the structures again in a triple-zeta basis on every atom moved 21 smaller cases' barriers by 1.2 kJ/mol (1.4%) on average, and by at most 4. The forces leave out the grid's response. Adding it, on a finer grid, moved 34 structures' free energies by 0.3 kJ/mol on average (0.4% of a typical barrier), and by at most 3.", "separate_reactants": {"about": "The zero of every level is the cluster alone at 1 mol/L, and the etchant together with its waters at 1 mol/L, each in the continuum.", "cluster": {"centre": "Si2", "centre's_charge": 1.64, "centre's_neighbours": [{"atoms": "Si2–C10", "group": "CH₂(Si), which leaves", "length_ang": 1.858, "bond_order": 0.82, "charge": -1.11}, {"atoms": "Si2–F1", "group": "F", "length_ang": 1.646, "bond_order": 0.62, "charge": -0.59, "hydrogen_bonds_accepted": 0, "angle_from_the_leaving_atom": 109}, {"atoms": "Si2–C3", "group": "CH₂(Si)", "length_ang": 1.858, "bond_order": 0.82, "charge": -1.11, "angle_from_the_leaving_atom": 110}, {"atoms": "Si2–C11", "group": "CH₂(Si)", "length_ang": 1.858, "bond_order": 0.82, "charge": -1.11, "angle_from_the_leaving_atom": 110}], "highest_filled_eV": -9.759, "lowest_empty_eV": 0.797}, "etchant_with_its_waters": {"molecules": "HF + 3 H₂O", "highest_filled_eV": -11.694}}, "mechanism": "associative: the centre takes a new group, and the bond breaks afterwards", "lowest_path_found": [{"point": "the reactants' complex", "molecules": "Si₄C₆H₁₅F + HF + 3 H₂O", "free_energy_at_25_C_kJ_per_mol": {"ωB97M-V": 30.0, "PBE0-D3(BJ)": 27.4, "r²SCAN-D4": 28.1, "LC-ωPBE-D3(BJ)": 29.9, "ωB97M-V in C-PCM": 38.2}, "energy_without_thermal_terms_by_ωB97M-V_kJ_per_mol": -23.0, "centre": "Si2", "centre's_charge": 1.62, "centre's_neighbours": [{"atoms": "Si2–C10", "group": "CH₂(Si), which leaves", "length_ang": 1.855, "bond_order": 0.83, "charge": -1.1}, {"atoms": "Si2–F1", "group": "F", "length_ang": 1.659, "bond_order": 0.6, "charge": -0.57, "hydrogen_bonds_accepted": 1, "angle_from_the_leaving_atom": 109}, {"atoms": "Si2–C3", "group": "CH₂(Si)", "length_ang": 1.855, "bond_order": 0.84, "charge": -1.1, "angle_from_the_leaving_atom": 110}, {"atoms": "Si2–C11", "group": "CH₂(Si)", "length_ang": 1.855, "bond_order": 0.83, "charge": -1.1, "angle_from_the_leaving_atom": 110}]}, {"point": "saddle 1", "what": "Between the two ends of its descents, Si2–F12 forms, H31 moves from F12 to O14 and H35 moves from O14 to O13.", "unstable_mode_per_cm": "103i", "that_mode_mostly_changes": ["F12–H31"], "free_energy_at_25_C_kJ_per_mol": {"ωB97M-V": 126.4, "PBE0-D3(BJ)": 133.7, "r²SCAN-D4": 124.9, "LC-ωPBE-D3(BJ)": 134.8, "ωB97M-V in C-PCM": 138.7}, "energy_without_thermal_terms_by_ωB97M-V_kJ_per_mol": 74.8, "note": "By ωB97M-V, with the thermal terms, it lies under a neighbouring minimum, and so is no barrier from that side.", "centre": "Si2", "centre's_charge": 1.63, "centre's_neighbours": [{"atoms": "Si2–C10", "group": "CH₂(Si), which leaves", "length_ang": 1.968, "bond_order": 0.68, "charge": -1.1}, {"atoms": "Si2–F1", "group": "F", "length_ang": 1.754, "bond_order": 0.49, "charge": -0.57, "hydrogen_bonds_accepted": 1, "angle_from_the_leaving_atom": 87}, {"atoms": "Si2–C3", "group": "CH₂(Si)", "length_ang": 1.9, "bond_order": 0.77, "charge": -1.09, "angle_from_the_leaving_atom": 97}, {"atoms": "Si2–C11", "group": "CH₂(Si)", "length_ang": 1.901, "bond_order": 0.77, "charge": -1.09, "angle_from_the_leaving_atom": 97}, {"atoms": "Si2–F12", "group": "F", "length_ang": 1.816, "bond_order": 0.42, "charge": -0.69, "hydrogen_bonds_accepted": 0, "angle_from_the_leaving_atom": 167}], "other_changing_bonds": [{"atoms": "F12–H31", "length_ang": 2.755, "bond_order": 0}, {"atoms": "O13–H35", "length_ang": 1.028, "bond_order": 0.64}, {"atoms": "O14–H35", "length_ang": 1.536, "bond_order": 0.18}], "other_imaginary_modes_counted_as_real_per_cm": ["113i"]}, {"point": "intermediate 1", "what": "an adduct", "molecules": "Si₄C₆H₁₅F₂⁻ + H₃O⁺ + 2 H₂O", "free_energy_at_25_C_kJ_per_mol": {"ωB97M-V": 127.0, "PBE0-D3(BJ)": 132.6, "r²SCAN-D4": 125.9, "LC-ωPBE-D3(BJ)": 133.8, "ωB97M-V in C-PCM": 143.1}, "energy_without_thermal_terms_by_ωB97M-V_kJ_per_mol": 74.0, "centre": "Si2", "centre's_charge": 1.63, "centre's_neighbours": [{"atoms": "Si2–C10", "group": "CH₂(Si), which leaves", "length_ang": 1.977, "bond_order": 0.67, "charge": -1.1}, {"atoms": "Si2–F1", "group": "F", "length_ang": 1.751, "bond_order": 0.49, "charge": -0.57, "hydrogen_bonds_accepted": 1, "angle_from_the_leaving_atom": 87}, {"atoms": "Si2–C3", "group": "CH₂(Si)", "length_ang": 1.902, "bond_order": 0.77, "charge": -1.09, "angle_from_the_leaving_atom": 96}, {"atoms": "Si2–C11", "group": "CH₂(Si)", "length_ang": 1.901, "bond_order": 0.77, "charge": -1.09, "angle_from_the_leaving_atom": 96}, {"atoms": "Si2–F12", "group": "F", "length_ang": 1.807, "bond_order": 0.43, "charge": -0.7, "hydrogen_bonds_accepted": 0, "angle_from_the_leaving_atom": 169}], "imaginary_modes_counted_as_real_per_cm": ["32i"]}, {"point": "saddle 2", "what": "Between the two ends of its descents, Si2–C10 breaks, H32 moves from O13 to O14 and H35 moves from O14 to C10.", "unstable_mode_per_cm": "880i", "that_mode_mostly_changes": ["C10–H35", "O14–H35"], "free_energy_at_25_C_kJ_per_mol": {"ωB97M-V": 175.0, "PBE0-D3(BJ)": 174.4, "r²SCAN-D4": 160.9, "LC-ωPBE-D3(BJ)": 185.7, "ωB97M-V in C-PCM": 182.4}, "energy_without_thermal_terms_by_ωB97M-V_kJ_per_mol": 127.8, "centre": "Si2", "centre's_charge": 1.72, "centre's_neighbours": [{"atoms": "Si2–C10", "group": "CH₂(Si), which leaves", "length_ang": 2.438, "bond_order": 0.28, "charge": -1.16}, {"atoms": "Si2–F1", "group": "F", "length_ang": 1.714, "bond_order": 0.51, "charge": -0.65, "hydrogen_bonds_accepted": 0, "angle_from_the_leaving_atom": 170}, {"atoms": "Si2–C3", "group": "CH₂(Si)", "length_ang": 1.868, "bond_order": 0.81, "charge": -1.1, "angle_from_the_leaving_atom": 90}, {"atoms": "Si2–C11", "group": "CH₂(Si)", "length_ang": 1.869, "bond_order": 0.81, "charge": -1.1, "angle_from_the_leaving_atom": 89}, {"atoms": "Si2–F12", "group": "F", "length_ang": 1.668, "bond_order": 0.58, "charge": -0.57, "hydrogen_bonds_accepted": 1, "angle_from_the_leaving_atom": 80}], "other_changing_bonds": [{"atoms": "C10–H35", "length_ang": 1.557, "bond_order": 0.28}, {"atoms": "O13–H32", "length_ang": 1.511, "bond_order": 0.2}, {"atoms": "O14–H32", "length_ang": 1.037, "bond_order": 0.63}, {"atoms": "O14–H35", "length_ang": 1.148, "bond_order": 0.51}]}, {"point": "the products' complex", "molecules": "Si₄C₆H₁₆F₂ + 3 H₂O", "free_energy_at_25_C_kJ_per_mol": {"ωB97M-V": -62.7, "PBE0-D3(BJ)": -49.5, "r²SCAN-D4": -61.6, "LC-ωPBE-D3(BJ)": -50.5, "ωB97M-V in C-PCM": -55.9}, "energy_without_thermal_terms_by_ωB97M-V_kJ_per_mol": -104.9, "centre": "Si2", "centre's_charge": 1.82, "centre's_neighbours": [{"atoms": "Si2–C10", "group": "CH₃(Si), which leaves", "length_ang": 5.818, "bond_order": 0, "charge": -0.88}, {"atoms": "Si2–F1", "group": "F", "length_ang": 1.625, "bond_order": 0.63, "charge": -0.57, "hydrogen_bonds_accepted": 1}, {"atoms": "Si2–C3", "group": "CH₂(Si)", "length_ang": 1.837, "bond_order": 0.84, "charge": -1.14}, {"atoms": "Si2–C11", "group": "CH₂(Si)", "length_ang": 1.836, "bond_order": 0.83, "charge": -1.14}, {"atoms": "Si2–F12", "group": "F", "length_ang": 1.636, "bond_order": 0.62, "charge": -0.57, "hydrogen_bonds_accepted": 1}], "imaginary_modes_counted_as_real_per_cm": ["19i"]}], "barrier": {"at_25_C_kJ_per_mol": {"ωB97M-V": 175.0, "PBE0-D3(BJ)": 174.4, "r²SCAN-D4": 160.9, "LC-ωPBE-D3(BJ)": 185.7, "ωB97M-V in C-PCM": 182.4}, "range_over_the_methods_kJ_per_mol": 24.8, "that_range_as_percent_of_ωB97M-V's_barrier": 14, "by_ωB97M-V_it_runs": "from the separate reactants to saddle 2", "its_parts_by_ωB97M-V_kJ_per_mol": {"energy_in_a_vacuum": 149.7, "the_continuum": -21.9, "zero_point_energy": -2.7, "thermal_enthalpy": 1.5, "minus_T_times_entropy": 48.4}}, "rates": [{"celsius": 25, "barrier_by_ωB97M-V_kJ_per_mol": 175.0, "log10_of_the_rate_per_second_with_1_mol_per_L_of_etchant": {"ωB97M-V": -17.9, "PBE0-D3(BJ)": -17.8, "r²SCAN-D4": -15.4, "LC-ωPBE-D3(BJ)": -19.7, "ωB97M-V in C-PCM": -19.2}, "log10_of_the_dilute_rate_constant_from_the_separate_reactants_by_ωB97M-V_L_per_mol_s": -17.9}, {"celsius": 80, "barrier_by_ωB97M-V_kJ_per_mol": 184.8, "log10_of_the_rate_per_second_with_1_mol_per_L_of_etchant": {"ωB97M-V": -14.5, "PBE0-D3(BJ)": -14.4, "r²SCAN-D4": -12.4, "LC-ωPBE-D3(BJ)": -16.0, "ωB97M-V in C-PCM": -15.6}}], "net_reaction": {"about": "That bond's reaction with the neutral reagent, between separate molecules in the continuum with no explicit water, each at 1 mol/L but for water, which is pure. Against eight measured equilibria, ωB97M-V's net reactions are 28 kJ/mol (109%) too favourable for the four in which HF replaces a borate's OH, and 6 (47%) off on average for the rest. Against the NBS tables (Wagman et al., J. Phys. Chem. Ref. Data 11, Suppl. 2, 1982), ωB97M-V in SMD hydrates a lone HF 14 kJ/mol (43%) too weakly, and a water 4 kJ/mol (16%) too strongly, which by itself makes the side with HF too high.", "smiles": "F + F[Si]12C[SiH]3C[SiH](C[SiH](C3)C1)C2 >> C[SiH]1C[SiH]2C[SiH](C1)C[Si](F)(F)C2", "free_energy_at_25_C_kJ_per_mol": {"ωB97M-V": -96.4, "PBE0-D3(BJ)": -88.4, "r²SCAN-D4": -104.1, "LC-ωPBE-D3(BJ)": -86.2, "CCSD(T)": -95.2, "ωB97M-V in C-PCM": -96.0}, "energy_without_thermal_terms_by_ωB97M-V_kJ_per_mol": -130.9}, "other_saddles_or_held_points": {"about": "These are the structures' own B3LYP-D4 energies, with no thermal terms, above the reactants' complex. None is on the paths above.", "list": [{"between": ["the reactants' complex", "an adduct"], "is_a_saddle": true, "energy_kJ_per_mol": 109.4, "changing_bonds_ang": ["Si–O 2.02"]}, {"between": ["the reactants' complex", "the products' complex"], "is_a_saddle": true, "energy_kJ_per_mol": 174.3, "changing_bonds_ang": ["Si–C 2.41", "Si–F 1.75", "C–H 1.57", "O–H 1.14", "O–H 1.04", "O–H 1.51"]}]}, "starts_in_the_search": 8861, "doubts": ["Some of these results are doubtful; see the notes after them."], "series": ["SiR with three bridges to the cage Si₄(CH₂)₆, in which what changes is the group R on the centre", "SiF–CH₂ at a corner of the cage Si₄(CH₂)₆, whose other corners bear H with each etchant"], "notes_on_the_results": {"doubts": ["For saddle 1: a further imaginary mode of 113i cm⁻¹ remained, though it was pushed along that mode and relaxed again."]}, "run_times": ["search by a learned potential (OrbMol-v2) plus a model of solvation (37 atoms): 1,058 s on 32 vCPUs (AMD EPYC).", "convergence of saddles, with the descents to their ends, by B3LYP-D4 in C-PCM water, in PySCF, 7 runs (37 atoms): 308 to 1,976 s each on 16 vCPUs (AMD EPYC, Intel Xeon).", "relaxation of the lowest candidates by B3LYP-D4 in C-PCM water, in PySCF, 3 runs (37 atoms): 712 to 875 s each on 16 vCPUs (AMD EPYC).", "vibrations by B3LYP-D4 in C-PCM water, in PySCF, 6 runs (28 to 37 atoms): 800 to 1,794 s each on 32 vCPUs (AMD EPYC, Intel Xeon).", "def2-TZVPD single points in PySCF, in four functionals in SMD water, and in ωB97M-V also in C-PCM and a vacuum, 6 runs (37 atoms): 1,103 to 1,560 s each on 8 vCPUs (AMD EPYC, Intel Xeon).", "search by a learned potential (OrbMol-v2) plus a model of solvation, 3 runs (11 to 28 atoms): 31 to 337 s each on 16 vCPUs (AMD EPYC).", "relaxation of the lowest candidates by B3LYP-D4 in C-PCM water, in PySCF, 2 runs (26 to 28 atoms): 54 to 328 s each on 8 vCPUs (AMD EPYC).", "vibrations by B3LYP-D4 in C-PCM water, in PySCF (26 atoms): 892 s on 16 vCPUs (Intel Xeon).", "relaxation of the lowest candidates by B3LYP-D4 in C-PCM water, in PySCF, 2 runs (2 to 11 atoms): 12 to 117 s each on 4 vCPUs (AMD EPYC).", "vibrations by B3LYP-D4 in C-PCM water, in PySCF, 2 runs (2 to 11 atoms): 7 to 113 s each on 4 vCPUs (AMD EPYC).", "search by a learned potential (OrbMol-v2) plus a model of solvation (2 atoms): 11 s on 4 vCPUs (AMD EPYC).", "def2-TZVPD single points in PySCF, in four functionals in SMD water, and in ωB97M-V also in C-PCM and a vacuum, 4 runs (2 to 28 atoms): 11 to 842 s each on 4 vCPUs (AMD EPYC)."]}